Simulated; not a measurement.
{"series": "on AlN(10-10), with one NH₂ on each top Al and one H on each top N: first a precursor of Al binds at N–H and loses Me as CH₄; and in this step the grafted group loses Me as CH₄ to another N–H", "what_changes": "the rest of the precursor", "about": "These values are gathered from the members' own records, and the series may have further members that aren't given here. A pair of members is compared in the methods that have both. The methods disagree on it if two put it in opposite orders, each by more than any stated margin, and it's otherwise too close to tell if one is within that margin. Signs are counted likewise. A percentage is null where the mean size is within the margin. Agreement between methods doesn't show that they're right.", "quantities": [{"quantity": "the barrier from the lowest earlier minimum on the surface to the saddle, in eV", "methods_and_checks": ["Plane-wave PAW DFT on slabs in the DFT code, with no zero-point terms. A learned potential proposed the structures, r²SCAN+rVV10 converged them, and any other method is a single point on those. This sort of step missed our check against measurements. Against 4 measured apparent activation energies, of silanes with silica's OH and of water with Al–CH₃, with zero-point terms added, r²SCAN+rVV10 was off by 0.27 eV on average (31% of their mean size), and too low in 2. On the same structures the error was 0.26 eV (30%) in HSE06-D3(BJ), 0.28 eV (33%) in rev-vdW-DF2, 0.48 eV (56%) in RPBE. Of 5 differences over 0.3 eV between those cases, r²SCAN+rVV10 had the right sign in 3, and was off by 0.45 eV (55%) on average. One reference was measured in supercritical CO₂, and one is our slope through two measured rates. No barrier of a metal precursor, or on a nitride, was checked. As a rough test of energies, one molecule's ligand exchanges in r²SCAN+rVV10 released this share of a whole cycle's measured heat, which includes the film's condensation: 72% for Al₂O₃. RPBE has no dispersion term, so can put a state that dispersion binds, as it does a large adsorbed molecule, far too high. The methods' agreement is therefore also counted without it."], "members": [{"member": "AlMe₂(OiPr) monomer", "note": "Its own record lists a doubt. Its step draws two distant sites together, and its energies may be far lower at a closer pair.", "r²SCAN+rVV10": 1.59, "HSE06-D3(BJ)": 1.65, "rev-vdW-DF2": 1.53, "RPBE": 1.46, "ωB97M-V": 1.82}, {"member": "AlMe₂Cl monomer", "note": "Its own record lists a doubt. Its step draws two distant sites together, and its energies may be far lower at a closer pair.", "r²SCAN+rVV10": 1.63, "HSE06-D3(BJ)": 1.71, "rev-vdW-DF2": 1.59, "RPBE": 1.5, "ωB97M-V": 1.85}, {"member": "AlMe₃ monomer", "note": "Its own record lists a doubt. Its path starts with a bond already parted, so its barrier may be only a later part's.", "r²SCAN+rVV10": 1.55, "HSE06-D3(BJ)": 1.63, "rev-vdW-DF2": 1.49, "RPBE": 1.51, "ωB97M-V": 1.71}], "agreement": {"margin": 0.03, "all methods but RPBE": {"on_each_member's_sign": {"agree": 3, "disagree": 0}, "on_each_pair's_order": {"agree": 1, "disagree": 0, "too_close_to_tell": 2}}, "all methods": {"on_each_member's_sign": {"agree": 3, "disagree": 0}, "on_each_pair's_order": {"agree": 0, "disagree": 1, "too_close_to_tell": 2}}, "HSE06-D3(BJ) against r²SCAN+rVV10": {"on_each_member's_sign": {"agree": 3, "disagree": 0}, "on_each_pair's_order": {"agree": 2, "disagree": 0, "too_close_to_tell": 1}, "mean_difference": 0.0733, "mean_absolute_difference_as_percent_of_the_mean_size": 4.6, "mean_absolute_difference_in_changes_between_members_as_percent_of_their_mean_size": 25.0}, "rev-vdW-DF2 against r²SCAN+rVV10": {"on_each_member's_sign": {"agree": 3, "disagree": 0}, "on_each_pair's_order": {"agree": 3, "disagree": 0}, "mean_difference": -0.0533, "mean_absolute_difference_as_percent_of_the_mean_size": 3.4, "mean_absolute_difference_in_changes_between_members_as_percent_of_their_mean_size": 25.0}, "ωB97M-V against r²SCAN+rVV10": {"on_each_member's_sign": {"agree": 3, "disagree": 0}, "on_each_pair's_order": {"agree": 2, "disagree": 0, "too_close_to_tell": 1}, "mean_difference": 0.203, "mean_absolute_difference_as_percent_of_the_mean_size": 12.8, "mean_absolute_difference_in_changes_between_members_as_percent_of_their_mean_size": 87.5}, "RPBE against r²SCAN+rVV10": {"on_each_member's_sign": {"agree": 3, "disagree": 0}, "on_each_pair's_order": {"agree": 1, "disagree": 1, "too_close_to_tell": 1}, "mean_difference": -0.1, "mean_absolute_difference_as_percent_of_the_mean_size": 6.3, "mean_absolute_difference_in_changes_between_members_as_percent_of_their_mean_size": 112.5}}}, {"quantity": "the largest rise on the whole way from the reactants to the products, any desorption included, in eV", "methods_and_checks": ["Plane-wave PAW DFT on slabs in the DFT code, with no zero-point terms. A learned potential proposed the structures, r²SCAN+rVV10 converged them, and any other method is a single point on those. This sort of step missed our check against measurements. Against 4 measured apparent activation energies, of silanes with silica's OH and of water with Al–CH₃, with zero-point terms added, r²SCAN+rVV10 was off by 0.27 eV on average (31% of their mean size), and too low in 2. On the same structures the error was 0.26 eV (30%) in HSE06-D3(BJ), 0.28 eV (33%) in rev-vdW-DF2, 0.48 eV (56%) in RPBE. Of 5 differences over 0.3 eV between those cases, r²SCAN+rVV10 had the right sign in 3, and was off by 0.45 eV (55%) on average. One reference was measured in supercritical CO₂, and one is our slope through two measured rates. No barrier of a metal precursor, or on a nitride, was checked. As a rough test of energies, one molecule's ligand exchanges in r²SCAN+rVV10 released this share of a whole cycle's measured heat, which includes the film's condensation: 72% for Al₂O₃. RPBE has no dispersion term, so can put a state that dispersion binds, as it does a large adsorbed molecule, far too high. The methods' agreement is therefore also counted without it."], "members": [{"member": "AlMe₂(OiPr) monomer", "note": "Its own record lists a doubt. Its step draws two distant sites together, and its energies may be far lower at a closer pair.", "r²SCAN+rVV10": 1.59, "HSE06-D3(BJ)": 1.65, "rev-vdW-DF2": 1.53, "RPBE": 1.46, "ωB97M-V": 1.82}, {"member": "AlMe₂Cl monomer", "note": "Its own record lists a doubt. Its step draws two distant sites together, and its energies may be far lower at a closer pair.", "r²SCAN+rVV10": 1.63, "HSE06-D3(BJ)": 1.71, "rev-vdW-DF2": 1.59, "RPBE": 1.5, "ωB97M-V": 1.85}, {"member": "AlMe₃ monomer", "note": "Its own record lists a doubt. Its path starts with a bond already parted, so its barrier may be only a later part's.", "r²SCAN+rVV10": 1.55, "HSE06-D3(BJ)": 1.63, "rev-vdW-DF2": 1.49, "RPBE": 1.51, "ωB97M-V": 1.71}], "agreement": {"margin": 0.03, "all methods but RPBE": {"on_each_member's_sign": {"agree": 3, "disagree": 0}, "on_each_pair's_order": {"agree": 1, "disagree": 0, "too_close_to_tell": 2}}, "all methods": {"on_each_member's_sign": {"agree": 3, "disagree": 0}, "on_each_pair's_order": {"agree": 0, "disagree": 1, "too_close_to_tell": 2}}, "HSE06-D3(BJ) against r²SCAN+rVV10": {"on_each_member's_sign": {"agree": 3, "disagree": 0}, "on_each_pair's_order": {"agree": 2, "disagree": 0, "too_close_to_tell": 1}, "mean_difference": 0.0733, "mean_absolute_difference_as_percent_of_the_mean_size": 4.6, "mean_absolute_difference_in_changes_between_members_as_percent_of_their_mean_size": 25.0}, "rev-vdW-DF2 against r²SCAN+rVV10": {"on_each_member's_sign": {"agree": 3, "disagree": 0}, "on_each_pair's_order": {"agree": 3, "disagree": 0}, "mean_difference": -0.0533, "mean_absolute_difference_as_percent_of_the_mean_size": 3.4, "mean_absolute_difference_in_changes_between_members_as_percent_of_their_mean_size": 25.0}, "ωB97M-V against r²SCAN+rVV10": {"on_each_member's_sign": {"agree": 3, "disagree": 0}, "on_each_pair's_order": {"agree": 2, "disagree": 0, "too_close_to_tell": 1}, "mean_difference": 0.203, "mean_absolute_difference_as_percent_of_the_mean_size": 12.8, "mean_absolute_difference_in_changes_between_members_as_percent_of_their_mean_size": 87.5}, "RPBE against r²SCAN+rVV10": {"on_each_member's_sign": {"agree": 3, "disagree": 0}, "on_each_pair's_order": {"agree": 1, "disagree": 1, "too_close_to_tell": 1}, "mean_difference": -0.1, "mean_absolute_difference_as_percent_of_the_mean_size": 6.3, "mean_absolute_difference_in_changes_between_members_as_percent_of_their_mean_size": 112.5}}}, {"quantity": "the reaction energy, in eV", "methods_and_checks": ["Plane-wave PAW DFT on slabs in the DFT code, with no zero-point terms. A learned potential proposed the structures, r²SCAN+rVV10 converged them, and any other method is a single point on those. This sort of step missed our check against measurements. Against 4 measured apparent activation energies, of silanes with silica's OH and of water with Al–CH₃, with zero-point terms added, r²SCAN+rVV10 was off by 0.27 eV on average (31% of their mean size), and too low in 2. On the same structures the error was 0.26 eV (30%) in HSE06-D3(BJ), 0.28 eV (33%) in rev-vdW-DF2, 0.48 eV (56%) in RPBE. Of 5 differences over 0.3 eV between those cases, r²SCAN+rVV10 had the right sign in 3, and was off by 0.45 eV (55%) on average. One reference was measured in supercritical CO₂, and one is our slope through two measured rates. No barrier of a metal precursor, or on a nitride, was checked. As a rough test of energies, one molecule's ligand exchanges in r²SCAN+rVV10 released this share of a whole cycle's measured heat, which includes the film's condensation: 72% for Al₂O₃. RPBE has no dispersion term, so can put a state that dispersion binds, as it does a large adsorbed molecule, far too high. The methods' agreement is therefore also counted without it."], "members": [{"member": "AlMe₂(OiPr) monomer", "note": "Its own record lists a doubt. Its step draws two distant sites together, and its energies may be far lower at a closer pair.", "r²SCAN+rVV10": 0.55, "HSE06-D3(BJ)": 0.6, "rev-vdW-DF2": 0.43, "RPBE": -0.18, "ωB97M-V": 0.62}, {"member": "AlMe₂Cl monomer", "note": "Its own record lists a doubt. Its step draws two distant sites together, and its energies may be far lower at a closer pair.", "r²SCAN+rVV10": 0.55, "HSE06-D3(BJ)": 0.6, "rev-vdW-DF2": 0.4, "RPBE": -0.22, "ωB97M-V": 0.6}, {"member": "AlMe₃ monomer", "note": "Its own record lists a doubt. Its path starts with a bond already parted, so its barrier may be only a later part's.", "r²SCAN+rVV10": 0.33, "HSE06-D3(BJ)": 0.36, "rev-vdW-DF2": 0.16, "RPBE": -0.44, "ωB97M-V": 0.37}], "agreement": {"margin": 0.03, "all methods but RPBE": {"on_each_member's_sign": {"agree": 3, "disagree": 0}, "on_each_pair's_order": {"agree": 2, "disagree": 0, "too_close_to_tell": 1}}, "all methods": {"on_each_member's_sign": {"agree": 0, "disagree": 3}, "on_each_pair's_order": {"agree": 2, "disagree": 0, "too_close_to_tell": 1}}, "HSE06-D3(BJ) against r²SCAN+rVV10": {"on_each_member's_sign": {"agree": 3, "disagree": 0}, "on_each_pair's_order": {"agree": 2, "disagree": 0, "too_close_to_tell": 1}, "mean_difference": 0.0433, "mean_absolute_difference_as_percent_of_the_mean_size": 9.1, "mean_absolute_difference_in_changes_between_members_as_percent_of_their_mean_size": 9.1}, "rev-vdW-DF2 against r²SCAN+rVV10": {"on_each_member's_sign": {"agree": 3, "disagree": 0}, "on_each_pair's_order": {"agree": 2, "disagree": 0, "too_close_to_tell": 1}, "mean_difference": -0.147, "mean_absolute_difference_as_percent_of_the_mean_size": 30.8, "mean_absolute_difference_in_changes_between_members_as_percent_of_their_mean_size": 22.7}, "ωB97M-V against r²SCAN+rVV10": {"on_each_member's_sign": {"agree": 3, "disagree": 0}, "on_each_pair's_order": {"agree": 2, "disagree": 0, "too_close_to_tell": 1}, "mean_difference": 0.0533, "mean_absolute_difference_as_percent_of_the_mean_size": 11.2, "mean_absolute_difference_in_changes_between_members_as_percent_of_their_mean_size": 13.6}, "RPBE against r²SCAN+rVV10": {"on_each_member's_sign": {"agree": 0, "disagree": 3}, "on_each_pair's_order": {"agree": 2, "disagree": 0, "too_close_to_tell": 1}, "mean_difference": -0.757, "mean_absolute_difference_as_percent_of_the_mean_size": 158.7, "mean_absolute_difference_in_changes_between_members_as_percent_of_their_mean_size": 18.2}}}]}